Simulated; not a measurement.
{"formula": "LaFe5P3", "space_group": "Cmcm", "property": "orbital make-up of the electronic states", "method": {"name": "r²SCAN, with Löwdin's projections of the states", "program": "our DFT code", "known_error": "In our tests on 61 crystals, our DFT code and VASP agreed within 0.05 eV on a centre and 1 point on a share nine times in ten, but another choice of orbitals often changes a share by 10 to 60% of itself, and typically moves a centre by 0.1 eV, or by 0.3 for an early metal's d and 0.7 for a metal's p."}, "notes": ["Our DFT code projects the states on free atoms' orbitals, made orthogonal by Löwdin's method, and our own script averages over energy, so counts and shares are approximate.", "A shell's centre is the mean energy of the middle 80% of its filled states, over all its element's atoms, and its marks are the means around their 10% and 90% points. Its count includes its share of the bonds, so a formally empty shell has one too.", "Energies are from the Fermi level, and states are counted down to −12 eV, or −17 for La 5d and P 3p. A shell may have gaps between its marks, so its centre is a mean and needn't be a level. Weight in a distant band can pull a mark far out, and the centre too.", "Densities of states are of both spins, and are converged to about 5%, except beside narrow peaks and in dips. Those at the Fermi level are averaged over about 0.1 eV, so beside a steep edge they take in its tail.", "The rest of the states lies in shells that aren't named, such as most elements' outer s, or in no orbital, as between the atoms. Most metals' empty p shells aren't projected on, so their neighbours' counts and shares take in part of that weight.", "The d shell of La is wide enough to take in part of the neighbours' states, so its weight in the filled states and at the Fermi level can be too high.", "The f shell of La is empty in the free atom, so its count is mixed in from other states, and its weight in the filled states and at the Fermi level depends much on the projection.", "The remaining notes are on the crystal's structure and ground state.", "r²SCAN puts the magnetic metals Cr, Fe and Co too low in energy beside many of their compounds, so one that has been made can seem unstable, most of all where that element is among its competing phases.", "r²SCAN can give a metal moments that are too large, or that the real one lacks, and can choose the wrong order."], "caution": "The crystal's structure or ground state is in some doubt; see the notes after the results.", "values": {"filled_shells": {"La 5d": {"electrons_per_atom": 2.4, "centre_eV": -3.15, "lower_mark_eV": null, "upper_mark_eV": -0.6}, "La 4f": {"electrons_per_atom": 0.2, "centre_eV": -1.83, "lower_mark_eV": -5.4, "upper_mark_eV": -0.2}, "Fe 3d": {"electrons_per_atom": 6.8, "centre_eV": -2.88, "lower_mark_eV": -5.2, "upper_mark_eV": -0.9}, "P 3p": {"electrons_per_atom": 3.9, "centre_eV": -4.78, "lower_mark_eV": -6.9, "upper_mark_eV": -1.6}}, "states_at_the_fermi_level_per_eV_per_atom": 0.51, "mean_states_per_eV_per_atom_in_ranges_from_the_fermi_level": {"−1.5 to 0 eV": 0.69, "−0.3 to 0 eV": 0.6, "0 to 0.3 eV": 0.45, "0 to 1.5 eV": 0.78}, "shares_at_the_fermi_level_percent": {"Fe 3d": 67, "P 3p": 17, "La 5d": 7, "La 4f": 2, "the rest": 7}, "states_at_the_fermi_level_per_eV_per_atom_of_its_element": {"La 5d": 0.31, "La 4f": 0.11, "Fe 3d": 0.62, "P 3p": 0.26}}, "structure": {"cell": {"a": 3.723, "b": 11.959, "c": 11.649}, "sites": [["La", "4c", 0, 0.1542, 0.25], ["Fe", "4a", 0, 0, 0], ["Fe", "8f", 0, 0.191, 0.556], ["Fe", "8f", 0, 0.4365, 0.1445], ["P", "4c", 0, 0.8728, 0.25], ["P", "8f", 0, 0.3831, 0.5519]], "relaxed_in": "r²SCAN", "starting_structure": "a calculated one from the Open Quantum Materials Database"}, "ground_state": {"method": "r²SCAN", "program": "our DFT code", "energy_above_hull_meV_per_atom": 25, "magnetic_order": "ferromagnetic"}, "notes_on_the_results": {"notes": ["Part of La 5d lies far down, among the s bands, which pull its lower mark down to −9.3 eV, so that isn't given as a value.", "Within 1.5 eV of the Fermi level the density of states, per eV and atom and averaged over about 0.1 eV, is highest (1.02) at +0.90 eV. Within 1.5 eV of the Fermi level it is lowest (0.42) at +0.10 eV.", "The remaining notes are on the crystal's structure and ground state.", "Learned potentials relaxed some other structures of this formula and put them higher, and DFT didn't calculate them, so one may still be lower."]}, "run_times": {"this_property": ["Our DFT code, r²SCAN single point with density of states (18 atoms, 300 k-points, 2,166-point k-mesh for the density of states, spin-polarised): 3.4 min on 16 vCPUs (AMD EPYC)."]}}